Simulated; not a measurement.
{"formula": "NaTbGeO4", "space_group": "Pnma", "property": "orbital make-up of the electronic states", "method": {"name": "r²SCAN, with Löwdin's projections of the states", "program": "our DFT code", "known_error": "In our tests on 61 crystals, our DFT code and VASP agreed within 0.05 eV on a centre and 1 point on a share nine times in ten, but another choice of orbitals often changes a share by 10 to 60% of itself, and typically moves a centre by 0.1 eV, or by 0.3 for an early metal's d and 0.7 for a metal's p."}, "notes": ["Our DFT code projects the states on free atoms' orbitals, made orthogonal by Löwdin's method, and our own script averages over energy, so counts and shares are approximate.", "A shell's centre is the mean energy of the middle 80% of its filled states, over all its element's atoms, and its marks are the means around their 10% and 90% points. Its count includes its share of the bonds, so a formally empty shell has one too.", "What a shell has below the lowest energy that is counted, as in the 2s bands of N, O and F, is left out, so its count can be short.", "Energies are from the valence-band top, and states are counted down to −12 eV, or −17 for Ge 4s. A shell may have gaps between its marks, so its centre is a mean and needn't be a level. Weight in a distant band can pull a mark far out, and the centre too.", "The shares of the highest filled and the lowest empty state are means over any states that are degenerate with them. Those within 0.3 eV can differ, since a flatter band nearby can outweigh that state.", "The d shell of Tb is wide enough to take in part of the neighbours' states, so its weight in the filled states can be too high.", "The remaining notes are on the crystal's structure and ground state.", "Tb is calculated as trivalent, with its 4f electrons held in the core, so their moment and levels are left out. Its PAW file is pslibrary's, regenerated with an added f projector that was set by agreement with VASP.", "Tb's filled 4f level can really lie above the anions' bands, and narrow the gap greatly.", "The gap in r²SCAN is usually too narrow, unless a real 4f level lies inside it."], "caution": "Some of these results are doubtful; see the notes after them.", "structure": {"cell": {"a": 11.459, "b": 6.47, "c": 5.274}, "sites": [["Na", "4a", 0, 0, 0], ["Tb", "4c", 0.2223, 0.25, 0.4973], ["Ge", "4c", 0.4038, 0.25, 0.0574], ["O", "4c", 0.0453, 0.25, 0.3212], ["O", "4c", 0.3908, 0.25, 0.7309], ["O", "8d", 0.1723, 0.543, 0.7093]], "relaxed_in": "r²SCAN", "starting_structure": "a calculated one from the Materials Project"}, "values": {"filled_shells": {"Tb 5d": {"electrons_per_atom": 1.2, "centre_eV": -2.25, "lower_mark_eV": -4.3, "upper_mark_eV": -0.8}, "Ge 4s": {"electrons_per_atom": 0.5, "centre_eV": -6.07, "lower_mark_eV": -6.9, "upper_mark_eV": -5.7}, "Ge 4p": {"electrons_per_atom": 1.0, "centre_eV": -3.29, "lower_mark_eV": -3.8, "upper_mark_eV": -2.3}, "O 2p": {"electrons_per_atom": 5.0, "centre_eV": -1.61, "lower_mark_eV": -4.1, "upper_mark_eV": -0.4}}, "shares_within_0.3_eV_of_the_valence_band_top_percent": {"O 2p": 97, "Tb 5d": 1, "the rest": 2}, "shares_within_0.3_eV_of_the_conduction_band_bottom_percent": {"O 2p": 9, "Ge 4s": 9, "Tb 5d": 5, "Ge 4p": 1, "the rest": 76}, "shares_of_the_highest_filled_state_percent": {"O 2p": 98, "the rest": 1}, "shares_of_the_lowest_empty_state_percent": {"Ge 4s": 9, "O 2p": 7, "Tb 5d": 4, "Ge 4p": 1, "the rest": 80}}, "ground_state": {"method": "r²SCAN", "program": "our DFT code", "energy_above_hull_meV_per_atom": 0, "magnetic_order_without_4f_moments": "none"}, "notes_on_the_results": {"notes": ["The rest of the states lies in shells that aren't named, such as most elements' outer s, or in no orbital, as between the atoms. At the conduction-band bottom it is so large that the named shells are a poor description. Most metals' empty p shells aren't projected on, so their neighbours' counts and shares take in part of that weight."]}, "run_times": {"this_property": ["Our DFT code, r²SCAN single point with density of states (28 atoms, 60 k-points, 495-point k-mesh for the density of states): 51 s on 16 vCPUs (AMD EPYC)."]}}